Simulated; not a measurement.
{"formula": "NaF", "space_group": "Fm-3m", "property": "a first look at the mean thermal expansion and, from orthorhombic up, each axis's", "method": {"name": "quasi-harmonic phonons in a learned potential, starting from the crystal as relaxed in r²SCAN", "program": "the learned potential PET-OMat", "settings": {"potential": "PET-OMat"}, "run_in": "PET-OMat", "by_quantity": ["bulk modulus: PET-OMat, Reuss's bound at 300 K, on a structure that the potential relaxed and DFT didn't", "Grüneisen parameter, linear thermal expansion: PET-OMat, quasi-harmonic to first order, on a structure that the potential relaxed and DFT didn't, at 300 K", "heat capacity: PET-OMat, quasi-harmonic to first order, at constant pressure, on a structure that the potential relaxed and DFT didn't, at 300 K"], "in_general": "The potential, not DFT, relaxes the crystal, whose phonons are calculated with it pulled and pushed. Grüneisen's relation gives the expansion, at the volume of 0 K. A potential's phonons can change erratically with strain. Which axis expands most is often wrong. The potential gives the forces and stresses. Our own scripts relax the crystal and take its compliance and force constants by finite differences, phonopy interpolates those, and the scripts sum over the modes.", "caveats": ["This first-order formula was chosen here over the full quasi-harmonic one because it matched measured expansions better, and this crystal may have been among those compared."]}, "notes": ["Thermal expansion, quasi-harmonic to first order, in the learned potential PET-OMat, which learned PBE. The potential itself relaxed the crystal, to 12.89 Å³ per atom, and every value here is for that structure, which DFT didn't relax. The phonons are on a dense mesh, with the crystal pulled and pushed a little. It leaves out electrons, spins, defects, melting and other changes of phase, and any anharmonicity beyond the modes' shift with strain."], "structure": {"cell": {"a": 4.594}, "sites": [["Na", "4a", 0, 0, 0], ["F", "4b", 0.5, 0.5, 0.5]], "relaxed_in": "r²SCAN", "starting_structure": "a measured one from the Crystallography Open Database"}, "values": {"mean_linear_thermal_expansion_at_300_K_by_a_learned_potential_in_10⁻⁶/K": 38.7, "mean_linear_thermal_expansion_from_300_to_1000_K_by_a_learned_potential_in_10⁻⁶/K": null, "mean_Grüneisen_parameter_at_300_K_by_a_learned_potential": 1.67, "thermal_pressure_coefficient_at_300_K_by_a_learned_potential_in_MPa/K": 4.83, "Reuss_bulk_modulus_at_300_K_by_a_learned_potential_in_GPa": "37.2 (and 45.2 at 0 K without vibrations)", "heat_capacity_at_constant_pressure_at_300_K_by_a_learned_potential_in_J/(K·mol_of_atoms)": 24.2, "thermal_expansion_along_a_at_300_K_by_a_learned_potential_in_10⁻⁶/K": 38.7, "thermal_expansion_along_b_at_300_K_by_a_learned_potential_in_10⁻⁶/K": 38.7, "thermal_expansion_along_c_at_300_K_by_a_learned_potential_in_10⁻⁶/K": 38.7}, "notes_on_the_results": {"notes": ["At 300 K the mean linear coefficient is 38.7 × 10⁻⁶/K. The mean coefficient is 21.2 at 100 K, 34.8 at 200 K, 40.2 at 400 K and 40.9 at 500 K. By 700 K its mean length has changed by over 1.7%, beyond which this first-order theory isn't trusted. At face value, and if the crystal stays solid, it gives an average of 41.1 from 300 to 1000 K, which isn't counted as a result. The modes and the stiffness are kept as at 0 K, so a real crystal's coefficient usually rises further when hot.", "At 300 K the coefficient is the mean Grüneisen parameter, 1.67, times the heat capacity, 2.88 J/(K cm³), over three times the bulk modulus, 41.6 GPa by Reuss's bound, all at the volume that zero-point motion gives at 0 K. The first two multiply to the thermal pressure coefficient, by which the pressure rises at fixed volume: 4.83 MPa/K.", "The lowest third of the modes, at 141 cm⁻¹ on average and with 70% of their kinetic energy on Na, have a Grüneisen parameter of 1.31, and add 10.6 × 10⁻⁶/K to the mean coefficient. For the middle third (209 cm⁻¹, 58% on F) those are 2.04 and 15.8, and for the highest (270 cm⁻¹, 62% on F) 1.68 and 12.3.", "Zero-point motion changes the static crystal's volume by +1.85%, and warming to 300 K by a further +2.25%. That takes the bulk modulus from the static crystal's 45.2 GPa to 37.2. The heat capacity at 300 K is 22.9 J/(K·mol of atoms) at constant volume, and 24.2 at constant pressure."]}, "run_times": {"this_calculation": ["The learned potential PET-OMat, relaxation (2 atoms): 16 s on 4 vCPUs (AMD EPYC).", "The learned potential PET-OMat, relaxation, and quasi-harmonic phonons in supercells (2-atom unit cell): 28 s on 4 vCPUs (AMD EPYC).", "Together these used 2.9 vCPU-minutes."]}}